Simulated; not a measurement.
{"formula": "KCdF3", "space_group": "Pnma", "property": "Bader charges", "method": {"name": "r²SCAN, with Bader's analysis of the density", "program": "our DFT code", "known_error": "In our tests on over 100 crystals, our DFT code's and VASP's mean charges of an element differed by 0.01 e in the median, and by about 0.3 e at most, in perchlorates, where our DFT code's match a calculation with all the electrons."}, "notes": ["A Bader charge is not an oxidation state: in a salt it's usually smaller, and in an alloy it also counts how the atoms share the space.", "Our own script averages the atoms' charges, and gives any maximum of the density on a bond between two like atoms of a non-metal or metalloid to those atoms.", "The remaining notes are on the crystal's structure and ground state.", "The gap of a halide in r²SCAN is typically 25 to 35% too narrow, by our tests."], "values": {"mean_charges_e": {"K": 0.9, "Cd": 1.49, "F": -0.8}, "mean_basin_volumes_Å3": {"K": 19.2, "Cd": 14.1, "F": 15.8}}, "structure": {"cell": {"a": 6.178, "b": 8.632, "c": 6.064}, "sites": [["K", "4c", 0.0436, 0.25, 0.4894], ["Cd", "4a", 0, 0, 0], ["F", "4c", 0.4753, 0.25, 0.5798], ["F", "8d", 0.2088, 0.5422, 0.707]], "relaxed_in": "r²SCAN", "starting_structure": "a measured one from the Crystallography Open Database"}, "ground_state": {"method": "r²SCAN", "program": "our DFT code", "energy_above_hull_meV_per_atom": 0, "magnetic_order": "none"}, "run_times": {"this_property": ["Our DFT code, r²SCAN single point with Bader charges (20 atoms, 108 k-points): 25 s on 4 vCPUs (AMD EPYC)."]}}